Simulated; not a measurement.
{"formula": "Cu3(AsO4)2", "space_group": "P2_1/c", "property": "magnetic ordering temperature, exchange couplings and magnons", "method": {"name": "r²SCAN+U (U = 3 eV on Cu) fit to collinear orders' energies, with a classical Monte Carlo", "program": "The DFT code and UppASD 6.0.2", "known_error": "Our tests had too few crystals with such spins to give its error."}, "notes": ["These values belong to the calculated collinear order, which may well not be the real one, and another order would have others.", "The couplings are from the energies of collinear orders, with the relaxed crystal held. 25 runs were made, in cells of up to 52 atoms. The k-meshes have 16 to 45 points.", "Without a U, this fit gave KCuF₃ five times its measured temperature, so with spins on Cu its temperatures may be far too high.", "The model leaves out anisotropy, which can hold a collinear order against a small gain.", "The Curie–Weiss temperature is much rougher than an ordering temperature, and can have the wrong sign where couplings compete.", "A coupling's neighbours are the number of such pairs that an atom of its first site has, on average.", "With the same couplings, quantum spins S would have mean-field and Curie–Weiss temperatures (S + 1)/S times as large as these classical ones.", "With a U the couplings and magnons may still be too strong. Classical spins order too low, which can hide that in the temperature.", "An element's sites are numbered as they come in the structure.", "The remaining notes are on the crystal's structure and ground state.", "A crystal with this formula and space group has been made, but this one began from another, predicted structure, and needn't have the same arrangement of atoms.", "In our tests on ten oxides and oxychlorides of divalent Cu, the gap in r²SCAN with a U missed measured ones by 0.4 eV on average, and was from 1.0 too narrow to 0.4 too wide.", "r²SCAN+U can choose the wrong magnetic order, or give one to a crystal that really has none."], "caution": "Some of these results are doubtful; see the notes after them.", "structure": {"cell": {"a": 6.207, "b": 7.848, "c": 6.39, "beta": 110.57}, "sites": [["Cu", "2a", 0, 0, 0], ["Cu", "4e", 0.2705, 0.2388, 0.3941], ["As", "4e", 0.2562, 0.6153, 0.1439], ["O", "4e", 0.0264, 0.7446, 0.5532], ["O", "4e", 0.2314, 0.0084, 0.8552], ["O", "4e", 0.2487, 0.5034, 0.9189], ["O", "4e", 0.4994, 0.2291, 0.2525]], "relaxed_in": "r²SCAN+U (U = 3 eV on Cu)", "starting_structure": "a calculated one from the Alexandria database"}, "values": {"curie_temperature_K": null, "mean_field_temperature_K": null, "curie_weiss_temperature_K": -44, "model_keeps_the_order": false, "magnon_bandwidth_meV": null, "mean_spins_with_what_they_induce_μB": {"Cu1": 1.0, "Cu2": 1.0}, "chief_couplings": [{"pair": "Cu1–Cu2", "distance_Å": 2.88, "neighbours": 2, "spins": "half opposed", "J_meV": -3.71}, {"pair": "Cu2–Cu2", "distance_Å": 5.07, "neighbours": 2, "spins": "opposed", "J_meV": 0.46}, {"pair": "Cu2–Cu2", "distance_Å": 5.51, "neighbours": 1, "spins": "opposed", "J_meV": -7.31}, {"pair": "Cu2–Cu2", "distance_Å": 5.53, "neighbours": 2, "spins": "opposed", "J_meV": -1.7}]}, "ground_state": {"method": "r²SCAN+U", "program": "dft", "energy_above_hull_meV_per_atom": 18, "magnetic_order": "ferrimagnetic", "kind_of_order_is_decided_in_this_method": false}, "notes_on_the_results": {"notes": ["They are fitted to E = −Σ J e·e over pairs of unit vectors, so a positive J favours parallel spins. There are 16 couplings, out to 5.9 Å, which take in those of longer bonds. Of the couplings, 12 are too small to tell from none, and taken as none. The fit misses the energies by 0.47 meV per spin, where those energies span 11 meV per spin. So large a misfit could hide weak couplings that matter, so the results are rough.", "All of one atom's couplings add up to: Cu1 0.00, Cu2 +9.80 meV. In such a sum each counts as positive where it favours this order. In the model, parallel spins lie 9.0 meV per spin above this order, with the structure held.", "Cooled in UppASD, the model ends in a spiral or canted state, 2.1 meV per spin below this order. That gain is 39.2% of the cooled state's energy. In that state the Cu1–Cu2 pairs at 2.88 Å that are parallel in this order have a mean cosine of −0.91, and the Cu2–Cu2 pairs at 5.53 Å that are opposed in this order have a mean cosine of −0.50.", "In a classical Monte Carlo (UppASD) the cooled state orders at 12 K, against 45 K in mean field. Since that state isn't the collinear order that was calculated, neither of its temperatures is given as a value. In a ferrimagnet the Curie–Weiss temperature describes only the susceptibility far above the transition, and says little about the transition itself.", "The remaining notes are on the crystal's structure and ground state.", "The crystal lies 18 meV per atom above another structure of this formula, a measured one (COD 9000987) in space group P2_1/c too but with its atoms arranged differently.", "The magnetic order is undecided, since the lowest states are too close to rank with confidence.", "The gap depends on the order: in r²SCAN+U and on the same k-points, another state, with opposed spins and no net moment, has a gap that is 0.06 eV wider."]}, "run_times": {"this_property": ["r²SCAN+U single point, 25 runs (spin-polarised): from 10 s (26 atoms, 45 k-points) to 47 s (52 atoms, 24 k-points) on 16 vCPUs, summing to 9.9 min.", "UppASD, classical Heisenberg Monte Carlo temperature scan with the model's ground state (6 spins and 14 couplings per cell, supercells of some thousands of spins): 36 s on 16 vCPUs (AMD EPYC).", "Together these used 2.8 vCPU-hours."]}}